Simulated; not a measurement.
{"formula": "C6H16Ag2Cl4N2", "space_group": "P2_1/c", "property": "band gap", "method": {"name": "HSE06, without phonons or spin–orbit coupling, but for the values that name the coupling", "program": "dft", "known_error": "In our tests on ten ionic halides to which it gave 4 to 6 eV, HSE06 was 1.1 to 2.6 eV narrower than the measured band gap."}, "notes": ["Coordinates of k are in the reciprocal axes of the conventional cell."], "values": {"band_gap_eV": 4.48, "gap_type": "direct", "valence_top_at": "Γ", "conduction_bottom_at": "Γ", "least_direct_gap_eV": 4.48, "band_gap_with_spin_orbit_eV": 4.45}, "structure": {"cell": {"a": 7.626, "b": 7.679, "c": 12.455, "beta": 119.13}, "sites": [["Ag", "4e", 0.0181, 0.0416, 0.3902], ["C", "4e", 0.2584, 0.0682, 0.1151], ["C", "4e", 0.4175, 0.0068, 0.0847], ["C", "4e", 0.4661, 0.6573, 0.4283], ["N", "4e", 0.3198, 0.5947, 0.4666], ["H", "4e", 0.1504, 0.1535, 0.0427], ["H", "4e", 0.1798, 0.5422, 0.6275], ["H", "4e", 0.21, 0.5184, 0.3977], ["H", "4e", 0.2542, 0.7035, 0.4812], ["H", "4e", 0.3278, 0.1415, 0.2007], ["H", "4e", 0.3822, 0.7241, 0.3405], ["H", "4e", 0.4351, 0.2509, 0.0026], ["H", "4e", 0.4795, 0.0843, 0.8455], ["Cl", "4e", 0.0516, 0.1971, 0.7751], ["Cl", "4e", 0.3112, 0.5619, 0.0946]], "relaxed_in": "r²SCAN+rVV10", "starting_structure": "a measured one from the Crystallography Open Database"}, "ground_state": {"method": "r²SCAN+rVV10", "program": "dft", "energy_above_hull_meV_per_atom": 81, "band_gap_eV": 3.41, "magnetic_order": "none"}, "notes_on_the_results": {"notes": ["The valence bands are as high at a point near k = (0.26, 0, −0.01), to within 0.01 eV.", "The gap with spin–orbit coupling is HSE06's, less the 0.03 eV that the coupling takes from the gap in r²SCAN on this structure.", "The remaining notes are on the crystal's structure and ground state.", "Its volume ends 5% smaller than in the measured structure from which it began. The calculation leaves out thermal and zero-point expansion."]}, "run_times": {"this_property": ["HSE06 single point with band energies (60 atoms, 12 k-points, bands at 7 k-points): 53 s on 16 vCPUs (AMD EPYC).", "r²SCAN single point, 2 runs (60 atoms): 12 s (18 k-points) and 21 s (60 k-points) on 16 vCPUs (AMD EPYC).", "r²SCAN single point with band energies, 2 runs (60 atoms, 18 k-points): 15 s (bands at 22 k-points) and 26 s (bands at 69 k-points) on 16 vCPUs (AMD EPYC).", "r²SCAN+SOC single point with band energies (60 atoms, 18 k-points, with a search for the band edges over many further k-points): 58 s on 16 vCPUs (AMD EPYC).", "Together these used 49 vCPU-minutes.", "Of these, the runs added for a study of the band edges with spin–orbit coupling (methods run: r²SCAN, r²SCAN+SOC) used 35 vCPU-minutes.", "A calculation may also rest on runs that weren't added for it."]}}